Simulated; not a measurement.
{"material": "amorphous B₇₆N₂₄ at 2.865 g/cm³", "family": "covalent amorphous films", "design": {"base": "B", "second": "N", "second_percent": 24, "third": null, "third_percent": 0, "fourth": null, "fourth_percent": 0, "packing": 97}, "nominal_atomic_percent": {"B": 76.0, "N": 24.0}, "method": "One cell of this glass, which learned potentials quenched from the melt and DFT then relaxed. One cell's values scatter about the glass's. Springs hindered gas molecules from forming while it was hot, and where there is Si they also hinder any O from bonding to C or H. The density is an input. So fast a quench leaves far more dangling bonds than a real film has, and the composition may really crystallise or unmix. VASP then calculated the cells in r²SCAN+rVV10 at one k-point, without spin. A cell counts as relaxed if no force is over 0.15 eV/Å. A learned potential proposes how the ions follow a strain or a field, and directions in which it slides are pinned. That can leave one cell's modulus a fifth too high. The moduli are Voigt's averages, an upper bound. Neighbours are counted within 0.4 Å of the sum of their covalent radii but not across four-membered rings, and their means are over the atoms other than hydrogen. The mean bond length averages each kind of bond's median, and leaves out bonds to hydrogen. The formation energy is from the elements' crystals and molecules, whose runs had their own cutoff and k-meshes, with no correction. The electrons' responses are plain r²SCAN's. The spectrum is of independent electrons on a finer mesh, with the empty bands raised by HSE06's shift. The index is at 633 nm, from ε∞ in a finite field, with that spectrum's dispersion. A defect's absorption can pull a cell's index below √ε∞.", "check_against_measurements": {"summary": "Against measurements on deposited films, at their measured densities, this method's mean error, and its root-mean-square error in a change, were: Young's modulus 15% high and 31% (9 cases, and 4 with no value); index 31% high and 76% (10 cases, and 7 with no value); dielectric constant κ 4% low and 23% (13 cases, and 1 with no value). Over amorphous materials of all sorts, they were 1% high and 2% for 50 bond lengths, and 1% high and 13% for 53 coordination numbers. The index did no better than predicting no change. No formation energy or thermal conductivity was compared.", "properties": {"Young's modulus": {"bar": "missed, with an error in a change of 31%, against a bar of 22% and 143% for predicting no change", "least_change_taken_as_resolved": "37%"}, "dielectric constant κ": {"bar": "missed, with an error in a change of 23%, against a bar of 15% and 40% for predicting no change", "least_change_taken_as_resolved": "27%"}, "mean bond length": {"bar": "missed, with an error in a change of 2.7% among films, against a bar of 2% and 22% for predicting no change", "least_change_taken_as_resolved": "4%"}, "mean coordination number": {"bar": "missed, with an error in a change of 13% (15% among films), against a bar of 10% and 69% for predicting no change", "least_change_taken_as_resolved": "17%"}}, "failed": {"refractive index": "an error in a change of 76%, against a bar of 3.5% and 18% for predicting no change"}}, "atoms_in_the_cell": {"B": 76, "N": 24}, "density_g_per_cm3": 2.865, "youngs_modulus_gpa": 496.273, "mean_coordination": 4.92, "mean_bond_length_angstrom": 1.704, "formation_energy_ev_per_atom": -0.268, "pressure_gpa": 2.689, "bulk_modulus_gpa": 265.131, "shear_modulus_gpa": 208.863, "hse06_gap_between_levels_at_gamma_ev": 0.997, "failures": ["It gave no response to a field. Its ε∞ was very uneven or far too large, as a level in the gap can make it, and is left out."], "structure_from_the_learned_potential": {"cubic_cell_side_angstrom": 8.755, "positions_angstrom": {"B": [[3.492, 7.976, 7.497], [4.66, 5.187, 8.055], [1.849, 6.247, 2.728], [6.112, 5.707, 7.238], [5.269, 2.121, 6.923], [7.353, 8.061, 1.24], [1.631, 7.16, 6.041], [6.889, 2.993, 2.903], [5.124, 0.336, 0.261], [0.561, 5.379, 3.877], [2.803, 3.48, 2.367], [1.673, 3.12, 5.415], [7.977, 6.374, 4.618], [8.284, 8.052, 4.895], [2.223, 3.949, 7.756], [2.948, 4.141, 6.19], [2.822, 7.935, 4.796], [5.737, 6.069, 0.37], [2.024, 6.114, 4.655], [4.379, 1.018, 2.749], [3.537, 6.821, 2.075], [2.065, 1.597, 6.38], [2.363, 2.768, 3.786], [1.796, 4.623, 1.72], [6.562, 0.212, 3.536], [8.277, 5.658, 0.78], [4.512, 7.802, 4.547], [6.651, 3.772, 8.586], [2.416, 1.977, 1.479], [4.06, 2.004, 4.214], [0.822, 7.512, 2.212], [5.69, 4.092, 3.368], [4.453, 5.302, 6.298], [8.365, 2.488, 3.66], [2.113, 0.334, 3.579], [5.668, 8.35, 6.774], [0.571, 5.641, 5.604], [4.166, 8.489, 6.04], [5.16, 7.471, 2.181], [0.819, 3.642, 3.976], [0.53, 2.675, 6.703], [7.2, 3.74, 6.009], [0.659, 0.456, 0.448], [4.888, 3.38, 8.195], [3.94, 3.748, 3.798], [2.453, 5.976, 1.077], [8.136, 7.5, 7.533], [4.223, 5.492, 1.123], [3.436, 6.526, 3.835], [6.672, 1.883, 1.672], [3.26, 2.912, 8.732], [8.507, 4.127, 2.697], [3.022, 4.681, 0.223], [4.93, 6.145, 4.789], [8.566, 3.214, 5.203], [0.732, 0.674, 6.609], [0.188, 3.022, 0.441], [0.008, 5.036, 7.233], [4.802, 5.899, 2.772], [6.503, 6.463, 5.485], [5.511, 2.836, 4.429], [3.773, 1.381, 5.946], [3.543, 5.023, 4.83], [2.941, 8.366, 1.187], [8.637, 1.004, 2.9], [3.549, 2.704, 7.07], [4.438, 4.111, 2.175], [2.513, 1.467, 4.781], [7.483, 1.666, 5.444], [7.878, 5.944, 2.993], [1.537, 6.827, 8.672], [6.315, 5.682, 3.729], [3.065, 5.508, 7.376], [7.372, 1.215, 8.068], [4.503, 2.772, 1.096], [6.889, 4.667, 2.354]], "N": [[0.369, 8.045, 6.263], [5.902, 0.83, 7.68], [8.06, 8.691, 8.671], [2.961, 0.693, 2.243], [0.715, 8.639, 3.271], [7.334, 0.518, 2.275], [0.984, 1.779, 0.916], [0.086, 6.248, 8.224], [0.731, 3.68, 7.794], [8.225, 6.85, 1.817], [3.761, 8.587, 8.729], [7.419, 2.479, 0.278], [0.354, 4.317, 1.335], [2.391, 6.919, 7.381], [6.644, 7.18, 6.858], [5.916, 7.654, 0.895], [5.191, 1.464, 1.407], [1.473, 8.082, 0.822], [8.271, 1.513, 6.811], [7.192, 4.565, 7.229], [7.192, 0.317, 4.847], [6.217, 2.62, 5.771], [6.824, 5.032, 0.844], [5.2, 8.475, 3.339]]}}, "structure_relaxed_by_dft": {"cubic_cell_side_angstrom": 8.755, "positions_angstrom": {"B": [[3.481, 7.981, 7.486], [4.616, 5.202, 8.114], [1.819, 6.272, 2.73], [6.083, 5.671, 7.255], [5.285, 2.095, 6.921], [7.363, 8.075, 1.25], [1.632, 7.154, 6.053], [6.89, 3.001, 2.93], [5.131, 0.342, 0.253], [0.554, 5.433, 3.839], [2.769, 3.481, 2.445], [1.664, 3.133, 5.451], [7.932, 6.331, 4.612], [8.114, 7.956, 5.065], [2.206, 3.957, 7.729], [2.942, 4.182, 6.183], [2.845, 8.033, 4.847], [5.727, 6.091, 0.393], [2.009, 6.158, 4.645], [4.409, 1.04, 2.729], [3.492, 6.837, 2.072], [2.028, 1.56, 6.322], [2.395, 2.611, 3.854], [1.769, 4.573, 1.692], [6.565, 0.236, 3.532], [8.266, 5.649, 0.783], [4.509, 7.811, 4.555], [6.635, 3.773, 8.595], [2.429, 1.989, 1.411], [4.121, 1.974, 4.22], [0.847, 7.537, 2.161], [5.667, 4.108, 3.414], [4.426, 5.243, 6.337], [8.357, 2.511, 3.709], [2.115, 0.514, 3.378], [5.659, 8.333, 6.805], [0.568, 5.528, 5.56], [4.177, 8.491, 6.051], [5.161, 7.489, 2.198], [0.873, 3.644, 3.961], [0.534, 2.636, 6.678], [7.216, 3.736, 6.03], [0.689, 0.47, 0.4], [4.919, 3.408, 8.185], [3.969, 3.733, 3.847], [2.4, 5.948, 1.077], [8.138, 7.472, 7.57], [4.207, 5.487, 1.138], [3.429, 6.57, 3.84], [6.69, 1.911, 1.668], [3.305, 2.981, 8.695], [8.465, 4.106, 2.713], [3.026, 4.684, 0.223], [4.931, 6.182, 4.781], [8.592, 3.267, 5.236], [0.732, 0.608, 6.578], [0.192, 3.029, 0.405], [8.743, 5.025, 7.246], [4.75, 5.934, 2.756], [6.519, 6.41, 5.504], [5.558, 2.814, 4.435], [3.811, 1.407, 6.009], [3.548, 5.04, 4.832], [2.974, 8.334, 1.172], [8.614, 1.004, 2.953], [3.591, 2.744, 7.046], [4.41, 4.114, 2.211], [2.637, 1.213, 4.783], [7.497, 1.65, 5.471], [7.84, 5.972, 2.972], [1.536, 6.817, 8.682], [6.278, 5.722, 3.703], [3.026, 5.502, 7.404], [7.387, 1.2, 8.063], [4.482, 2.769, 1.121], [6.851, 4.679, 2.363]], "N": [[0.321, 7.955, 6.301], [5.914, 0.815, 7.687], [8.062, 8.682, 8.679], [3.008, 0.73, 2.153], [0.8, 8.726, 3.12], [7.34, 0.533, 2.272], [1.048, 1.806, 0.814], [0.072, 6.232, 8.232], [0.718, 3.671, 7.774], [8.223, 6.872, 1.805], [3.781, 8.588, 8.711], [7.433, 2.475, 0.272], [0.321, 4.306, 1.327], [2.379, 6.915, 7.371], [6.63, 7.15, 6.877], [5.915, 7.657, 0.916], [5.212, 1.47, 1.397], [1.49, 8.097, 0.779], [8.278, 1.467, 6.802], [7.194, 4.56, 7.261], [7.216, 0.306, 4.838], [6.267, 2.598, 5.799], [6.805, 5.044, 0.853], [5.199, 8.503, 3.329]]}}, "run_times": ["melt and quenches on learned NEPs in LAMMPS, and an anneal on PET-MAD-S 1.6, 6 runs (100 atoms): 6,436 to 6,781 s each on 4 vCPUs (AMD EPYC).", "r²SCAN+rVV10 relaxation in VASP, 6 runs (100 atoms): 349 to 625 s each on 16 vCPUs (AMD EPYC, Intel Xeon).", "r²SCAN response to a field in VASP, 4 runs (100 atoms): 774 to 1,038 s each on 16 vCPUs (AMD EPYC).", "r²SCAN+rVV10 force constants in VASP, with no result: 182 s on 16 vCPUs (Intel Xeon).", "r²SCAN+rVV10 elastic constants in VASP, 6 runs (100 atoms): 401 to 1,115 s each on 16 vCPUs (AMD EPYC, Intel Xeon).", "HSE06 levels in VASP, 4 runs (100 atoms): 42 to 68 s each on 16 vCPUs (AMD EPYC, Intel Xeon).", "r²SCAN optical spectrum in VASP, 4 runs (100 atoms): 222 to 319 s each on 16 vCPUs (AMD EPYC).", "r²SCAN+rVV10 force constants in VASP, 3 runs (100 atoms): 353 to 683 s each on 16 vCPUs (AMD EPYC, Intel Xeon)."]}